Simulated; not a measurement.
{"formula": "Rb3AsBr6", "space_group": "P2_1/c", "property": "refractive index and optical absorption", "method": {"name": "r²SCAN+rVV10 by independent particles, moved to HSE06's gap, without excitons, local fields, phonons or spin–orbit coupling", "program": "dft", "known_error": "In our tests on 54 crystals with direct gaps over 1.2 eV, it missed the refractive index measured below the gap by 3% on average, while Abbe numbers were about a quarter too high, and absorption near the edge was often only half the measured."}, "notes": ["The onsets share the error of HSE06's gap. In our tests on 150 semiconductors to which it gave 1 to 4 eV, HSE06 missed the measured gap by 0.3 eV on average, and was up to about 1 eV too narrow in ionic ones.", "Coordinates of k are in the reciprocal axes of the conventional cell.", "The remaining notes are on the crystal's structure and ground state.", "The gap of a halide in r²SCAN+rVV10 is typically 25 to 35% too narrow, by our tests."], "caution": "Some of these results are doubtful; see the notes after them.", "values": {"refractive_index_at_long_wavelengths": 1.94, "electronic_permittivity": 3.75, "refractive_index_at_589_nm": 2.03, "refractive_index_at_589_nm_by_polarisation": {"nearly perpendicular to the bc plane": 2.02, "at 3° from c": 2.02, "along b": 2.04}, "birefringence_at_long_wavelengths": 0.013, "birefringence_at_589_nm": 0.015, "abbe_number": 13, "onset_of_direct_absorption_at_1_per_μm_eV": 3.94, "onset_above_band_gap_eV": 0.07, "onset_of_direct_absorption_at_10_per_μm_eV": 4.01, "direct_absorption_at_589_nm_per_μm": 0, "efficiency_of_an_ideal_solar_cell_0.5_μm_thick_by_direct_absorption_percent": 0.1}, "structure": {"cell": {"a": 7.607, "b": 8.425, "c": 13.651, "beta": 124.4}, "sites": [["Rb", "2a", 0, 0, 0], ["Rb", "4e", 0.2916, 0.0902, 0.7544], ["As", "2d", 0.5, 0, 0.5], ["Br", "4e", 0.165, 0.0336, 0.2784], ["Br", "4e", 0.2572, 0.6589, 0.0499], ["Br", "4e", 0.4083, 0.2245, 0.0584]], "relaxed_in": "r²SCAN+rVV10", "starting_structure": "a calculated one from the Alexandria database"}, "ground_state": {"method": "r²SCAN+rVV10", "program": "dft", "energy_above_hull_meV_per_atom": 43, "magnetic_order": "none"}, "notes_on_the_results": {"notes": ["Every transition is moved up by 0.55 eV, which makes the least direct gap 3.93 eV, as in HSE06. The band gap in HSE06 is 3.87 eV, and without phonons nothing is absorbed between the two.", "The transition across r²SCAN+rVV10's least direct gap, at the zone-boundary point k = (0.5, 0, −1), is allowed: its Kane energy 2|p|²/m is 1.32 eV, as a mean over polarisations. Several states lie at each end, and the Kane energy is summed over those at one end.", "The polarisations' onsets lie close together: their spread, from where one reaches 1 per μm to where all do, is 0.03 eV.", "Up to 11 eV, the mean ε₂, smoothed by 0.1 eV, has peaks of 8.1 at 4.3 eV, 11 at 5.5 eV and 3.6 at 8.5 eV.", "Spin–orbit coupling, which is left out, narrows the band gap by 0.10 eV, and may move the onsets by as much.", "The remaining notes are on the crystal's structure and ground state.", "Learned potentials relaxed some other structures of this formula and put them higher, and DFT didn't calculate them, so one may still be lower."]}, "run_times": {"this_property": ["HSE06 single point with band energies (20 atoms, 8 k-points, bands at 5 k-points): 20 s on 32 vCPUs (Intel Xeon).", "r²SCAN+rVV10 single point with independent-particle optics (20 atoms, 24 k-points, 12-point k-mesh for the optics, 206 bands, k·p interpolation between the k-points): 34 s on 16 vCPUs (Intel Xeon).", "r²SCAN+rVV10 single point with independent-particle optics (20 atoms, 24 k-points, 1 k-point for the optics, 49 empty bands): 21 s on 16 vCPUs (Intel Xeon).", "Together these used 25 vCPU-minutes."]}}